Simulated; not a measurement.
{"formula": "KFeSe2", "space_group": "C2/c", "property": "altermagnetism and spin splitting", "method": {"name": "r²SCAN+rVV10", "program": "dft", "known_error": "Its classing of a given order agreed with a second analysis for all 137 antiferromagnets in our tests, so it is as sure as the calculated order and structure."}, "notes": ["The remaining notes are on the crystal's structure and ground state.", "Without a U, the gap in r²SCAN+rVV10 of a compound with moments on an open d shell can be several times too narrow.", "r²SCAN+rVV10 can choose the wrong magnetic order, or give one to a crystal that really has none."], "values": {"is_altermagnet": false, "largest_spin_moment_within_a_sphere_μB": 3.31}, "measured": ["Measured: ordered moment 3 μB (for Fe, moment perpendicular to chain).", "Measured: ordered moment 3 μB (powder, for Fe, neutron diffraction)."], "structure": {"cell": {"a": 7.244, "b": 11.594, "c": 5.636, "beta": 113.94}, "sites": [["K", "4e", 0, 0.1382, 0.25], ["Fe", "4e", 0, 0.5037, 0.25], ["Se", "8f", 0.2027, 0.3855, 0.1116]], "relaxed_in": "r²SCAN+rVV10", "starting_structure": "a calculated one from the Materials Project"}, "ground_state": {"method": "r²SCAN+rVV10", "program": "dft", "energy_above_hull_meV_per_atom": 0, "magnetic_order": "antiferromagnetic"}, "notes_on_the_results": {"notes": ["In the calculated order, spins are opposed in all of the Fe–Fe pairs at 2.82 Å. The real crystal's pattern can be another.", "It isn't an altermagnet, since an inversion takes one spin's atoms to the other's, which makes the two spins' bands the same at every k-point. None of the orders that were searched is one."]}}